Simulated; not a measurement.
{"formula": "Sr2SnSe3", "space_group": "Immm", "property": "quasiparticle band gap", "method": {"name": "G₀W₀ from r²SCAN, without phonons or spin–orbit coupling, but for the values that name the coupling", "program": "dft", "known_error": "In our tests on 16 semiconductors with heavy atoms, none an oxide, G₀W₀ from r²SCAN missed the measured band gap by 0.2 eV on average without spin–orbit coupling, and by 0.13 with it."}, "notes": ["For the gap with spin–orbit coupling, each band edge is moved as the coupling moves it in r²SCAN.", "The DFT code gives the quasiparticle levels, and our own scripts extrapolate them in plane waves and k-points and interpolate them onto a denser mesh of k-points.", "Coordinates of k are in the reciprocal axes of the conventional cell."], "values": {"band_gap_eV": 2.21, "gap_type": "indirect", "valence_top_at": "zone-boundary point k = (0, 0.5, 0.5)", "conduction_bottom_at": "zone-boundary point k = (0.5, 0.5, 0)", "least_direct_gap_eV": 2.3, "least_direct_gap_at": "zone-boundary point k = (0.5, 0.5, 0)", "numerical_error_eV": 0.06, "quasiparticle_weight_at_valence_top": 0.77, "quasiparticle_weight_at_conduction_bottom": 0.79, "gap_between_the_same_states_in_r²SCAN_eV": 1.54, "gap_between_the_same_states_with_bare_exchange_eV": 5.7, "band_gap_with_spin_orbit_eV": 2.17, "least_direct_gap_with_spin_orbit_eV": 2.26}, "structure": {"cell": {"a": 4.367, "b": 6.161, "c": 13.13}, "sites": [["Sr", "4i", 0, 0, 0.3341], ["Sn", "2a", 0, 0, 0], ["Se", "2d", 0.5, 0, 0.5], ["Se", "4j", 0.5, 0, 0.1638]], "relaxed_in": "r²SCAN+rVV10", "starting_structure": "a calculated one from the Alexandria database"}, "ground_state": {"method": "r²SCAN+rVV10", "program": "dft", "energy_above_hull_meV_per_atom": 38, "band_gap_eV": 1.52, "band_gap_with_spin_orbit_eV": 1.48, "magnetic_order": "none"}, "notes_on_the_results": {"notes": ["G₀W₀ starts from r²SCAN without rVV10, whose gap on this structure is 1.54 eV.", "On 288 k-points, with the screening and the empty bands cut off at 100 eV, G₀W₀'s gap is an unconverged 2.01 eV. Extrapolating the mesh, from 96 and 288 points, changes that by 0.00 eV. Extrapolating the basis, by runs with harder PAW files and cutoffs of up to 260 eV on a coarser mesh, and by a remainder that is fitted to higher cutoffs in small cells, changes it by +0.20 eV. The numerical error is about ±0.06 eV, mostly from the basis."]}, "run_times": {"this_property": ["G₀W₀@r²SCAN quasiparticle energies with their ground state, 6 runs (6 atoms): from 14 s (16 k-points, 442 bands, 100 eV screening cutoff) to 64 s (4 k-points, 1,726 bands, 260 eV screening cutoff) on 4 vCPUs (Intel Xeon), summing to 3.1 min.", "G₀W₀@r²SCAN quasiparticle energies with their ground state (6 atoms, 96 k-points, 442 bands, 100 eV screening cutoff): 31 s on 16 vCPUs (Intel Xeon).", "G₀W₀@r²SCAN quasiparticle energies with their ground state (6 atoms, 288 k-points, 442 bands, 100 eV screening cutoff): 39 s on 60 vCPUs (Intel Xeon).", "r²SCAN+rVV10 single point with band energies, 3 runs (6 atoms, 48 k-points): from 6 s (bands at 1 k-point) to 12 s (bands at 22 k-points) on 4 vCPUs (Intel Xeon), summing to 27 s.", "r²SCAN single point, 2 runs (6 atoms): 7 s (48 k-points) and 9 s (240 k-points) on 4 vCPUs (AMD EPYC).", "r²SCAN single point with band energies, 3 runs (6 atoms, 48 k-points): from 7 s (bands at 15 k-points) to 13 s (bands at 80 k-points) on 4 vCPUs (AMD EPYC), summing to 29 s.", "r²SCAN+SOC single point with band energies (6 atoms, 48 k-points, with a search for the band edges over many further k-points): 5 s on 16 vCPUs (AMD EPYC).", "r²SCAN single point with band energies (6 atoms, 48 k-points, bands at 1 k-point): 11 s on 4 vCPUs (Intel Xeon).", "Together these used 67 vCPU-minutes."]}}